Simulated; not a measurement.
{"formula": "LaTi0.5Y0.5O3", "space_group": "Pnma", "property": "random alloy", "of": {"alloy": "LaTi1-xYxO3", "x": 0.5}, "method": {"name": "r²SCAN+U (U = 1.4 eV on Ti) on a special quasirandom cell of 80 atoms, at 0 K and without the entropy of mixing; the gap is HSE06's without spin–orbit coupling, from that cell's highest filled level to its lowest empty one", "program": "The DFT code, and icet 4.0 for the arrangement", "known_error": "In our tests on seven magnetic oxides of Ti or V, HSE06's gap was 0.9 to 2.2 eV wider than the measured one."}, "notes": ["The gap is that of one small arrangement, whose outermost levels may lie on a few atoms, so it can differ in a larger cell.", "HSE06 can hold up the moments of an open d shell, and open a false gap in a compound that is really a metal, or make a real gap far too wide.", "r²SCAN+U can choose the wrong magnetic order for an end member, or give one to a crystal that really has none.", "The distances are means over each shared site's 6 nearest atoms."], "caution": "Some of these results are doubtful; see the notes after them.", "values": {"band_gap_eV": 2.31, "mixing_energy_meV_per_atom": 30.7, "interaction_parameter_eV_per_shared_site": 0.613, "formation_energy_eV_per_atom": -3.683, "net_spin_moment_μB_per_atom": 0.0, "mean_sizes_of_spin_moments_in_atomic_spheres_μB": {"Ti": 0.67}, "density_g_per_cm3": 6.07, "volume_Å3_per_atom": 13.97, "volume_above_vegards_law_percent": 0.5, "mean_nearest_neighbour_distances_Å": {"Ti–O": 2.09, "Y–O": 2.23}}, "structure": {"cell": {"a": 5.878, "b": 8.246, "c": 5.766}, "sites": [["La", "4c", 0.0517, 0.25, 0.4894], [{"Ti": 0.5, "Y": 0.5}, "4a", 0, 0, 0], ["O", "4c", 0.4612, 0.25, 0.6101], ["O", "8d", 0.1974, 0.557, 0.6992]], "relaxed_in": "r²SCAN+U", "starting_structure": "one between the relaxed LaTiO3 and LaYO3, both begun in the structure of LaTiO3, which is a measured one from the Crystallography Open Database"}, "ground_state": {"method": "r²SCAN+U", "program": "dft", "energy_above_hull_meV_per_atom": 38}, "notes_on_the_results": {"notes": ["LaYO3 keeps this space group, but differs much from LaTiO3 in its atoms' places or its cell's shape, and the mixing energy and Vegard's law are taken from that form.", "Among measured and predicted phases the hull is of LaTiO3 (Pnma), La2O3 (P-3m1) and Y2O3 (Ia-3), and lies 7 meV per atom below those end members.", "The cell's spins were started in the antiferromagnetic order that was found for LaTiO3, with its ions' orbitals filled as in the end members. No other start was tried, so a lower state may exist, and a real alloy's spins may be disordered. The mixing energy is taken from each end member's own lowest state, which for LaYO3 has no moments.", "A U can give moments to a compound with one d electron that really has none, as it does the metal SrVO₃, and VO₂, whose ions really pair. An end member here has similarly small moments, so the alloy's values may share that doubt.", "The structure is the supercell's average, in LaTiO3's symmetry, and the atoms lie up to 0.22 Å from its sites. A learned potential took the relaxation's first steps, and DFT finished it.", "The formation energy is relative to double hcp La, Ti's fitted energy, hcp Y (ferromagnetic in r²SCAN, unlike the real metal; the moments lower that metal by about 40 meV per Y atom) and O₂'s fitted energy."]}, "run_times": {"this_property": ["r²SCAN+U single point, 11 runs (20 atoms): from 8 s (72 k-points, light settings) to 18 s (90 k-points, spin-polarised, light settings) on 4 vCPUs (AMD EPYC), summing to 2.7 min.", "r²SCAN+U single point, 20 runs (spin-polarised): from 9 s (20 atoms, 72 k-points, light settings) to 35 s (20 atoms, 150 k-points) on 16 vCPUs (AMD EPYC), summing to 6.9 min.", "r²SCAN+U search for the lowest filling of the orbitals, 2 runs (20 atoms, 18 k-points, spin-polarised, light settings): 11 to 94 s each on 4 vCPUs (AMD EPYC).", "r²SCAN+U relaxation, 3 runs (20 atoms, spin-polarised): from 22 s (36 k-points, 8 steps) to 52 s (72 k-points, 9 steps) on 16 vCPUs (AMD EPYC), summing to 1.7 min.", "r²SCAN+U single point with band energies, 2 runs (20 atoms, 150 k-points, spin-polarised): 21 s (bands at 43 k-points) and 26 s (bands at 96 k-points) on 16 vCPUs (AMD EPYC).", "The learned potential PET-MAD, first guess at the structure, which DFT may not use (20 atoms): 13 s on 4 vCPUs (AMD EPYC).", "r²SCAN single point, 3 runs (20 atoms): from 15 s (36 k-points, spin-polarised) to 22 s (144 k-points) on 4 vCPUs (AMD EPYC), summing to 55 s.", "r²SCAN relaxation (20 atoms, 36 k-points, 6 steps): 8 s on 16 vCPUs (AMD EPYC).", "r²SCAN relaxation (20 atoms, 24 k-points, 6 steps): 21 s on 4 vCPUs (AMD EPYC).", "r²SCAN single point with band energies, 3 runs (20 atoms, 144 k-points): from 10 s (bands at 15 k-points) to 17 s (bands at 73 k-points) on 16 vCPUs (AMD EPYC), summing to 38 s.", "The learned potential PET-OMat, relaxations of the shaken end members, with the choice of their supercell (80 atoms): 22 s on 4 vCPUs (Intel Xeon).", "icet and the learned potential PET-OMat, search for a special quasirandom structure, and its relaxation to start DFT from (80 atoms): 36 s on 4 vCPUs (Intel Xeon).", "r²SCAN+U relaxation, unconverged (80 atoms, 12 k-points, spin-polarised, 6 steps): 8.3 min on 16 vCPUs (AMD EPYC).", "r²SCAN+U relaxation (80 atoms, 12 k-points, spin-polarised, 7 steps): 7.2 min on 16 vCPUs (AMD EPYC).", "r²SCAN+U single point (80 atoms, 60 k-points, spin-polarised): 14 min on 16 vCPUs (AMD EPYC).", "r²SCAN+U single point with band energies, 2 runs (80 atoms, 60 k-points, spin-polarised): 13 min (bands at 22 k-points) and 15 min (bands at 48 k-points) on 16 vCPUs (AMD EPYC).", "HSE06 single point with band energies (80 atoms, 4 k-points, bands at 2 k-points, spin-polarised): 3.5 min on 32 vCPUs (AMD EPYC).", "Together these used 20 vCPU-hours.", "Its runs, timed or not, include those on its pure end members."]}}